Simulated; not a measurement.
{"formula": "Cs2U2O5F2", "space_group": "C2/m", "property": "relaxed structure and formation energy", "method": {"name": "r²SCAN+U (U = 1 eV on uranium)", "program": "dft", "known_error": "On oxides and halides of Ce and uranium in our tests, it missed measured formation enthalpies by 0.04 eV per atom on average."}, "notes": ["A learned potential took the relaxation's first steps, and DFT finished it. No distortion of lower symmetry was looked for, except any that an order of spins or orbitals brings, so the crystal may be unstable against one.", "The values with spin–orbit coupling rest on a further run, with no atom moved and the spins started along c. All the others leave it out.", "The hull is built from a list of measured and predicted phases of these elements, in the same method. Most of those were relaxed by a learned potential and then loosely by DFT, which in a few left the potential's cell as it was.", "The energies of the metals with a U, and of O₂, F₂ and Cl₂, each have a shift that is fitted to measured formation enthalpies.", "In our tests on fluorides of Cr and Co, the method favoured the metal's higher valence by about 0.2 eV per metal atom, which bears on the energy above the hull.", "A label such as O1 counts that element's sites, in the structure's order.", "The formation energy is relative to bcc Cs, uranium's fitted energy, O₂'s fitted energy and F₂'s fitted energy.", "Our list of phases has no other structure of this formula, so none was compared.", "The moments on uranium are the spins alone, without the orbital moment, which opposes the spin and is usually as large or larger. The real moments on uranium, and their order, may be quite different, or they may vanish.", "Uranium has no stable isotope, so this crystal is radioactive.", "The formation energy isn't corrected for spin–orbit coupling.", "In our tests on UO₂, CeO₂ and CeF₃, the gap in r²SCAN+U was about 1 to 3 eV too narrow (against the measured gaps in Chen and Kaltsoyannis, J. Phys. Chem. C 126, 11426, 2022; Lukens et al., Chemical Science, 2023; and Itoh et al., Journal of Luminescence, 2009).", "With spin–orbit coupling a gap in r²SCAN+U is usually too narrow, so it needn't be nearer the real one than the gap without.", "r²SCAN+U can choose the wrong magnetic order, or give one to a crystal that really has none."], "caution": "Some of these results are doubtful; see the notes after them.", "values": {"formation_energy_eV_per_atom": -3.23, "energy_above_hull_meV_per_atom": 37, "band_gap_eV": 1.89, "gap_is_direct": false, "least_direct_gap_eV": 1.98, "density_g_per_cm3": 6.33, "volume_Å3_per_atom": 20.51, "magnetic_order": "antiferromagnetic", "kind_of_order_is_decided_in_this_method": true, "net_moment_μB_per_formula_unit": 0.0, "band_gap_with_spin_orbit_eV": 1.55, "dimensions_of_bonding": 3, "is_polar": false, "nearest_neighbours_Å": {"U–O": 1.9, "U–F": 2.18, "Cs–O": 2.91}, "neighbours": {"Cs": "5 O (1 at 2.91, 2 at 3.05 and 2 at 3.71 Å), 4 F (2 at 3.23 and 2 at 3.30 Å) and 1 Cs at 3.73 Å [1 more O at 3.94 Å]", "U": "5 O (1 at 1.90 and 4 at 2.15 to 2.32 Å) and 1 F at 2.18 Å [UO₅F octahedron, uneven bonds, angles 75 to 105°]", "O1": "2 U at 2.15 Å (180° apart) and 4 Cs at 3.71 Å", "O2": "1 U at 1.90 Å and 3 Cs (1 at 2.91 and 2 at 3.05 Å)", "O3": "3 U (2 at 2.25 and 1 at 2.32 Å)", "F": "1 U at 2.18 Å and 4 Cs (2 at 3.23 and 2 at 3.30 Å)"}, "shortest_distances_of_other_pairs_Å": {"U–U": 3.63}, "lowest_mixture_of_other_formulas": [{"formula": "CsUO3", "space_group": "Pm-3m", "share_of_atoms": 0.455, "formation_energy_eV_per_atom": -3.084, "structure_is_from": "the Materials Project"}, {"formula": "Cs2UF6", "space_group": "Cmcm", "share_of_atoms": 0.273, "formation_energy_eV_per_atom": -3.644, "structure_is_by_analogy": true}, {"formula": "CsU2O6", "space_group": "P-1", "share_of_atoms": 0.273, "formation_energy_eV_per_atom": -3.194, "structure_is_from": "the Materials Project"}], "energy_above_that_mixture_meV_per_atom": 37}, "structure": {"cell": {"a": 14.408, "b": 4.343, "c": 7.826, "beta": 112.85}, "sites": [["Cs", "4i", 0.3951, 0, 0.5835], ["U", "4i", 0.1502, 0, 0.0051], ["O", "2a", 0, 0, 0], ["O", "4i", 0.2026, 0, 0.2686], ["O", "4i", 0.3118, 0, 0.0068], ["F", "4i", 0.0823, 0, 0.7034]], "relaxed_in": "r²SCAN+U (U = 1 eV on uranium)", "before_relaxation": {"source": "a calculated one, made by putting other elements into a structure from the Materials Project or the Crystallography Open Database and relaxing it with the learned potential PET-OMat", "space_group": "C2/m", "cell": {"a": 14.417, "b": 4.345, "c": 7.975, "beta": 112.05}, "sites": [["Cs", "4i", 0.391, 0, 0.5755], ["U", "4i", 0.1499, 0, 0.0049], ["O", "2a", 0, 0, 0], ["O", "4i", 0.2, 0, 0.265], ["O", "4i", 0.3116, 0, 0.005], ["F", "4i", 0.0827, 0, 0.7088]]}}, "notes_on_the_results": {"notes": ["Through its 5 O and 1 F, U shares edges with 2 U, and corners with 3 U (U–O–U 150 to 180°). That count leaves out Cs.", "Occupations of the f shells' natural orbitals, out of 1 for each spin, with U = 1 eV on uranium: U, majority 0.99, 0.30, 0.19, 0.16, 0.09 × 2, 0.06 and minority 0.23, 0.15, 0.13, 0.09, 0.08, 0.05, 0.01. These 5f orbitals are found without spin–orbit coupling, which would mix them, so the real states are combinations of them.", "The electrons with a U may settle in several states, and this is the lowest that a search found in this cell.", "The band gap is indirect, from the zone-boundary point k = (0.5, 0.5, −0.5) to the zone-boundary point k = (0, 0, 0.5). The least direct gap lies at the zone-boundary point k = (0, 0, 0.5). Here k is in the reciprocal axes of the conventional cell."]}, "run_times": {"relaxation_and_ground_state": ["The learned potential PET-OMat, first guess at the structure, which DFT may not use (11 atoms): 7 s on 4 vCPUs (AMD EPYC).", "r²SCAN+U single point, 12 runs: from 17 s (11 atoms, 48 k-points, light settings) to 1.7 min (22 atoms, 24 k-points, spin-polarised, light settings) on 4 vCPUs (Intel Xeon), summing to 12 min.", "r²SCAN+U single point, 10 runs (spin-polarised): from 19 s (22 atoms, 24 k-points, light settings) to 79 s (11 atoms, 200 k-points) on 16 vCPUs (Intel Xeon), summing to 5.2 min.", "r²SCAN+U search for the lowest filling of the orbitals, 2 runs (11 atoms, 16 k-points, spin-polarised, light settings): 21 to 27 s each on 4 vCPUs (Intel Xeon).", "r²SCAN+U relaxation (11 atoms, 48 k-points, spin-polarised, 8 steps): 62 s on 16 vCPUs (Intel Xeon).", "r²SCAN+U single point with band energies, 2 runs (11 atoms, 200 k-points, spin-polarised): 2.1 min (bands at 42 k-points) and 2.3 min (bands at 110 k-points) on 16 vCPUs (Intel Xeon).", "r²SCAN+U single point with band energies (11 atoms, 36 k-points, bands at 11 k-points, spin-polarised): 89 s on 4 vCPUs (Intel Xeon).", "r²SCAN+U+SOC single point with band energies, 2 runs (11 atoms, 36 k-points): 2.4 min (bands at 11 k-points) and 14 min (with a search for the band edges over many further k-points) on 16 vCPUs (Intel Xeon).", "Together these used 8.1 vCPU-hours."]}}